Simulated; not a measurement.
{"formula": "BiVO4", "space_group": "C2/c", "property": "band gap under pressure", "method": {"name": "r²SCAN, from cells of slightly less and more volume with the shape and atoms relaxed, at 0 K", "program": "dft", "known_error": "In our tests of r²SCAN on nine mostly stiff crystals without moments, the gap's dE/d ln V was on average 1.0 eV from the measured one and its dE/dP 7 meV per GPa, though a soft crystal's error per GPa can be many times that."}, "notes": ["The slopes leave out spin–orbit coupling, which can change them.", "The remaining notes are on the crystal's structure and ground state.", "A crystal with this formula and space group has been made, but this one began from another, predicted structure, and needn't have the same arrangement of atoms.", "With spin–orbit coupling a gap in r²SCAN is usually too narrow, so it needn't be nearer the real one than the gap without."], "caution": "Some of these results are doubtful; see the notes after them.", "structure": {"cell": {"a": 5.708, "b": 11.571, "c": 5.821, "beta": 108.6}, "sites": [["Bi", "4e", 0, 0.1027, 0.25], ["V", "4e", 0, 0.3871, 0.25], ["O", "8f", 0.0102, 0.3018, 0.4808], ["O", "8f", 0.2235, 0.0297, 0.6402]], "relaxed_in": "r²SCAN", "starting_structure": "a calculated one from the Materials Project"}, "values": {"gap_slope_with_pressure_meV_per_GPa": -58.7, "gap_slope_with_log_volume_eV": 2.17, "least_direct_gap_slope_with_log_volume_eV": 1.99, "hydrostatic_bulk_modulus_GPa": 37.0}, "measured": ["Measured: bulk modulus 150 GPa."], "ground_state": {"method": "r²SCAN", "program": "dft", "energy_above_hull_meV_per_atom": 76, "band_gap_eV": 3.57, "band_gap_with_spin_orbit_eV": 3.23, "magnetic_order": "none"}, "notes_on_the_results": {"notes": ["With 2% less and more volume (steps of 0.02 in ln V), and the shape and atoms relaxed, the pressure changes by +0.78 and −0.70 GPa, which is a bulk modulus of 37.0 GPa. Each 1% of volume changes a by 0.90%, b by −0.14% and c by 0.69%, and the angles too.", "The r²SCAN gap changes by −44 meV when squeezed and by +43 meV when stretched, so dE/d ln V is 2.17 eV and dE/dP is −58.7 meV per GPa.", "The least direct gap changes by −40 meV when squeezed and by +39 meV when stretched, so its dE/d ln V is 1.99 eV and its dE/dP is −53.8 meV per GPa.", "In this method a strain lowers the structure's energy, so it is mechanically unstable, and these results are for it with its symmetry kept.", "The remaining notes are on the crystal's structure and ground state.", "The crystal lies 76 meV per atom above another structure of this formula, one from the Materials Project in space group I4_1/a.", "Without spin–orbit coupling, a wide gap in r²SCAN of an oxide of Bi is typically within about 10% of the measured edge of absorption."]}, "run_times": {"this_property": ["r²SCAN relaxation in a fixed cell, 9 runs (12 atoms, 240 k-points): from 13 s to 44 s (both of those: 4 steps) on 16 vCPUs (Intel Xeon), summing to 3.8 min.", "r²SCAN single point with band energies, 3 runs (12 atoms, 48 k-points, bands at 80 k-points): 14 s each on 4 vCPUs (Intel Xeon), summing to 42 s.", "Together these used 64 vCPU-minutes."]}}